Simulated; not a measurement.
{"formula": "MoSe2", "space_group": "R3m", "property": "point defect", "of": {"defect": "As on Se's site", "site": ["Se", "3a", 0, 0, 0.4178]}, "method": {"name": "HSE06 supercell at one k-point, with the atoms held where r²SCAN+rVV10 left them after a search in PBEsol, and corrected for its size", "program": "VASP 6.6.1, with our DFT code for the band gap and the permittivities, and pydefect 0.10.1 for the correction", "known_error": "Only two deep acceptors' levels were checked, which were 0.06 and 0.13 eV deeper than measured."}, "notes": ["Charges from +1 to −1 were calculated, in a supercell of 48 atoms whose images lie 10.1 Å apart. There, at one mean-value k-point, away from Γ, VASP relaxed seven defect structures with PBEsol, and then, with r²SCAN+rVV10, the best at each charge that the defect held. A relaxation stops, often at its first step in the second functional, once it is predicted to gain under 4 meV more in the first or 8 meV in the second, and that gain is counted. One that runs out of steps may have up to 50 meV left. The size correction (after Kumagai and Oba) uses a static permittivity of 6.9 to 16.4 by axis. Of two sites it is on the one that is lowest at a charge of −1, by 0.00 eV in PBEsol. Its other charges were started only there, and on another site its levels may differ.", "Only the nearest neighbours are listed, so longer bonds may be left out.", "A shallow level's depth isn't the hybrid's own, since the model takes its mass and permittivity from the study in r²SCAN."], "caution": "The crystal's structure or ground state is in some doubt; see the notes after the results.", "structure": {"cell": {"a": 3.308, "c": 19.602}, "sites": [["Mo", "3a", 0, 0, 0], ["Se", "3a", 0, 0, 0.2489], ["Se", "3a", 0, 0, 0.4178]], "relaxed_in": "r²SCAN+rVV10", "starting_structure": "a calculated one from the Open Quantum Materials Database"}, "values": {"host_band_gap_eV": 1.41, "stable_charges": [0, -1], "transition_levels": [{"charges": "0/-1", "above_valence_band_eV": 0.08, "below_conduction_band_eV": 1.33, "kind": "shallow acceptor"}]}, "ground_state": {"method": "r²SCAN+rVV10", "program": "our DFT code", "energy_above_hull_meV_per_atom": 0, "magnetic_order": "none"}, "notes_on_the_results": {"notes": ["VASP then ran HSE06 on two of the defect's structures and on the perfect cell, with the atoms held. Those are the states that were stable in r²SCAN or might become so, and the hybrid hasn't tested any other charge. The valence-band top is the perfect cell's highest level, moved by r²SCAN's step from its k-point to the true top, and the gap of 1.4 eV is HSE06's by our DFT code.", "As the Fermi level rises through the gap, the defect's charge goes from 0 to −1. (0/−1) is shallow: no deeper state of its hole was found, and a hydrogen-like model with a calculated band mass of 0.91 free-electron masses binds it by roughly 0.082 eV. No positive state was found to be stable in the gap.", "Counting from the valence-band top, the study from r²SCAN+rVV10's energies, in the same gap, has (0/−1) shallow, about 0.082 eV from the valence-band top by a hydrogen-like model.", "At a charge of −1, it has 3 Mo at 2.56 Å, where Se had 3 Mo at 2.53 Å.", "The remaining notes are on the crystal's structure and ground state.", "At its size, the gap in r²SCAN+rVV10 is typically 20 to 40% too narrow, by our tests, and can be under half the real one."]}, "run_times": {"this_property": ["Our DFT code, r²SCAN single point, 2 runs (3 atoms): 2 s (196 k-points) and 3 s (722 k-points) on 4 vCPUs (AMD EPYC).", "Our DFT code, r²SCAN single point with band energies, 4 runs (3 atoms): from 3 s (196 k-points, bands at 19 k-points) to 4 s (432 k-points, bands at 4 k-points) on 4 vCPUs (AMD EPYC), summing to 14 s.", "Our DFT code, HSE06 single point with band energies (3 atoms, 256 k-points, bands at 4 k-points): 20 s on 16 vCPUs (AMD EPYC).", "Our DFT code, r²SCAN DFPT Γ-point phonons, permittivity and Born charges with their ground state (3 atoms, 256 k-points, 256-point k-mesh for the density and further k-points of its own for the field's response): 13 s on 4 vCPUs (AMD EPYC).", "pydefect, finite-size charge corrections, 8 runs: 3 s each on 4 vCPUs (AMD EPYC), summing to 24 s.", "Its runs, timed or not, include those on the perfect crystal, and the semilocal search for the defect's structures."]}}